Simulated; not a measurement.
{"material": "amorphous Al₂Be₂O₅ on monolayer MoS₂", "family": "amorphous insulators on monolayer channels", "design": {"channel": "MoS2", "host": "Al", "guest": "Be", "share": 0.5, "nitrogen": 0}, "what": "one periodic stack of amorphous Al₂Be₂O₅ and monolayer MoS₂, with two interfaces", "formula": "Al32Be32Mo12H8O84S24", "method": "A stack is periodic, with one perfect trigonal prismatic sheet of 12 formula units between the two faces of a film of the insulator. The film was melted and quenched alone by the learned potential PET-MAD, with every mass set to 25 u, and four hydrogens on each face, which extra anions balance (two H₂O in an oxide). Restraints kept it within 21 Å, the anions apart, and each hydrogen on an anion near its face. That potential, with D3's dispersion, laid the sheet on the film and set the stack's height. Then r²SCAN+rVV10 relaxed its atoms for up to about eight steps at Γ, and r²SCAN at one other k-point lined up the sheet and the film's middle by the potentials at their atoms. The insulator's edges are medians over 6 cells of the glass alone, which PET-MAD quenched and r²SCAN relaxed. They are from PBE0 with 1/ε∞ of exact exchange, in one snapshot of PET-MAD's zero-point and 300 K vibrations. The sheet is cut from the 2H crystal, as r²SCAN+rVV10 relaxes that. Its edges are the free sheet's in HSE06, each moved as spin–orbit coupling moves r²SCAN's. The code is our DFT code, but for the crystal, the spin–orbit shifts and the glass's ε∞, which are VASP's.", "check_against_measurements": {"summary": "This method failed its check, against 20 barriers for holes by photoemission on MoS₂ and WS₂ of one or more layers. A change of insulator was 1.31 eV off (root mean square), where 0.5 was allowed and predicting no change gives 1.28. The values were 1.0 eV off, and the worst, one each of TiO₂ and ZnO, 2.5 eV. Three changes of channel on silica were 0.95 eV off, against 0.57. Six conduction edges by internal photoemission were from 0.4 eV too low to 1.4 eV too high. These figures are from before hydrogen was tethered to the anions in the melt. The channel's gap, which the barrier for electrons subtracts, is unchecked, as are the density, the permittivity and the bonds.", "properties": {}}, "caveats": ["The barriers rest on the dipoles of the film's faces, which the potential and the assumed amount of hydrogen set, and the standard errors leave that out. The potential feels no long-range field, and nothing keeps a film unpolarised. So a stack's barriers are for the film's middle, between faces whose own can differ by 2 eV. An insulator that is grown on a sheet may meet it quite differently, and its screening of the sheet's gap isn't included.", "A stack has a gap if r²SCAN gives it over 0.3 eV at its one k-point. The others are averaged in, and the mean is unsound if they are the majority.", "By our own rule, a cell is partly crystallised if its cations' strongest Bragg peak is over half a perfect crystal's. Glassy ones have 0.15 to 0.4 of it, and some lie between.", "The hybrid's gaps of these glasses can miss those of real films by about 2 eV either way. Silica's is 9.9 eV against a measured 8.9 (Afanas'ev and Stesmans, 2000).", "The quick quench leaves defects in some films, such as molecules of water, or silicon with under four anions."], "against_photoemission": "This very pair wasn't compared. In the check's Al₂O₃ on monolayer MoS₂, the insulator's conduction edge over the channel's valence edge is 0.31 eV above one group's measured value, and the barrier for holes is 0.61 eV below one group's measured value. In the check's Al₂O₃ on multilayer MoS₂, the barrier for holes is within 0.1 eV of the median of 2 series of measurements (whose values span 0.0 eV). In the check's Al₀.₅₇Hf₀.₄₃O₁.₇₂ on multilayer MoS₂, the barrier for holes is 0.18 eV below one group's measured value. In the check's Al₀.₇₁Hf₀.₂₉O₁.₆₅ on multilayer MoS₂, the barrier for holes is 0.25 eV below one group's measured value. This design may miss by another amount.", "this_stack": {"electron_barrier_ev": 3.488, "hole_barrier_ev": 2.096, "r2scan_gap_at_one_k_point_ev": 2.108}, "mean_of_all_stacks": {"electron_barrier_ev": 2.913, "hole_barrier_ev": 2.667, "percent_with_a_gap": 100.0}, "partly_crystallised": false, "strongest_bragg_peak_of_the_cations": 0.18, "closest_pair_across_without_hydrogen": {"atoms": "S–O", "angstrom": 2.96}, "hydrogens_on_no_anion": 0, "oxygens_with_two_or_more_hydrogens": 0, "quench_ps": 15.3, "structure_from_learned_potential": {"lattice_angstrom": [[11.0, 0.0, 0.0], [-5.5, 9.526, 0.0], [0.0, 0.0, 24.28]], "sites_fractional": [["Mo", 0.1387, 0.6656, 0.0616], ["S", 0.8067, 0.3315, 0.9977], ["S", 0.8055, 0.3323, 0.1259], ["Mo", 0.3053, 0.9992, 0.0613], ["S", 0.9724, 0.6651, 0.9973], ["S", 0.9721, 0.6654, 0.1254], ["Mo", 0.1398, 0.1656, 0.0624], ["S", 0.8055, 0.833, 0.9974], ["S", 0.805, 0.8334, 0.1243], ["Mo", 0.3061, 0.4985, 0.0618], ["S", 0.9731, 0.1647, 0.9987], ["S", 0.9727, 0.1654, 0.1264], ["Mo", 0.4718, 0.8323, 0.0614], ["S", 0.1391, 0.4984, 0.9986], ["S", 0.1402, 0.5002, 0.1258], ["Mo", 0.4721, 0.3318, 0.0617], ["S", 0.1392, 0.9999, 0.9976], ["S", 0.1391, 0.9983, 0.1259], ["Mo", 0.6382, 0.6651, 0.0612], ["S", 0.3053, 0.3318, 0.9979], ["S", 0.3068, 0.3329, 0.126], ["Mo", 0.8056, 0.9997, 0.0619], ["S", 0.4714, 0.6649, 0.9972], ["S", 0.4727, 0.6661, 0.1255], ["Mo", 0.6391, 0.1651, 0.0617], ["S", 0.304, 0.8315, 0.9977], ["S", 0.3045, 0.8337, 0.1247], ["Mo", 0.8056, 0.4983, 0.0615], ["S", 0.473, 0.1656, 0.9976], ["S", 0.4723, 0.1654, 0.1255], ["Mo", 0.9727, 0.8324, 0.0614], ["S", 0.6387, 0.4982, 0.9974], ["S", 0.6391, 0.4992, 0.1256], ["Mo", 0.9729, 0.3317, 0.0622], ["S", 0.6401, 0.9995, 0.9977], ["S", 0.6383, 0.9989, 0.1258], ["O", 0.9807, 0.4616, 0.6096], ["Be", 0.841, 0.1154, 0.5554], ["O", 0.7776, 0.792, 0.8496], ["O", 0.4543, 0.4122, 0.5283], ["Be", 0.4093, 0.8758, 0.7541], ["O", 0.1085, 0.7432, 0.638], ["O", 0.0409, 0.6039, 0.4148], ["O", 0.0364, 0.2201, 0.7894], ["O", 0.7476, 0.9564, 0.5382], ["Al", 0.2043, 0.9721, 0.3368], ["Al", 0.3401, 0.5531, 0.8308], ["O", 0.5553, 0.9552, 0.7772], ["Be", 0.4003, 0.2246, 0.6935], ["O", 0.7459, 0.8347, 0.3601], ["Al", 0.7271, 0.4781, 0.3318], ["Al", 0.4953, 0.5075, 0.3116], ["Al", 0.964, 0.7505, 0.2769], ["O", 0.123, 0.1187, 0.5885], ["Be", 0.9818, 0.5958, 0.6577], ["Be", 0.0229, 0.7327, 0.4088], ["O", 0.4759, 0.2773, 0.4371], ["O", 0.3803, 0.861, 0.6887], ["Be", 0.2682, 0.827, 0.2578], ["Al", 0.7255, 0.6972, 0.4089], ["O", 0.4574, 0.8933, 0.8877], ["O", 0.6407, 0.5674, 0.3547], ["Be", 0.3356, 0.7577, 0.8524], ["O", 0.3515, 0.1645, 0.5333], ["O", 0.2259, 0.922, 0.5568], ["O", 0.2287, 0.2757, 0.4705], ["O", 0.1997, 0.6523, 0.5481], ["O", 0.328, 0.9616, 0.2919], ["O", 0.5774, 0.4041, 0.2824], ["Be", 0.9776, 0.9118, 0.4526], ["Be", 0.6122, 0.1286, 0.5441], ["Al", 0.1065, 0.7423, 0.5656], ["Be", 0.0801, 0.473, 0.8705], ["O", 0.2655, 0.0609, 0.6658], ["O", 0.2278, 0.598, 0.8693], ["Al", 0.2936, 0.4168, 0.5175], ["O", 0.1615, 0.8903, 0.7375], ["O", 0.7968, 0.7404, 0.7357], ["O", 0.0655, 0.179, 0.3493], ["O", 0.9133, 0.7696, 0.4224], ["Al", 0.7555, 0.8548, 0.6962], ["O", 0.6628, 0.7575, 0.4642], ["O", 0.6656, 0.5429, 0.4569], ["O", 0.1618, 0.4925, 0.2604], ["Al", 0.5954, 0.9052, 0.8422], ["O", 0.5879, 0.7734, 0.6647], ["O", 0.6501, 0.9792, 0.4218], ["O", 0.0424, 0.5723, 0.7212], ["Al", 0.155, 0.501, 0.7078], ["O", 0.9555, 0.4358, 0.831], ["O", 0.7865, 0.228, 0.77], ["O", 0.9253, 0.6429, 0.5519], ["Al", 0.4207, 0.7482, 0.6467], ["Be", 0.225, 0.2498, 0.3507], ["Be", 0.3701, 0.2672, 0.483], ["Be", 0.7783, 0.6015, 0.5896], ["Al", 0.5003, 0.3121, 0.5761], ["Al", 0.5815, 0.5961, 0.5058], ["O", 0.4532, 0.629, 0.2859], ["O", 0.4577, 0.054, 0.3845], ["O", 0.4924, 0.0293, 0.5054], ["Al", 0.959, 0.1657, 0.7218], ["O", 0.2587, 0.489, 0.7617], ["O", 0.9595, 0.3971, 0.3386], ["Be", 0.2867, 0.5295, 0.3076], ["O", 0.4003, 0.301, 0.6361], ["Be", 0.8933, 0.2677, 0.4888], ["O", 0.763, 0.0603, 0.8422], ["O", 0.8138, 0.0694, 0.3293], ["O", 0.5404, 0.2209, 0.7027], ["Be", 0.0661, 0.2351, 0.5711], ["Al", 0.0638, 0.5582, 0.3027], ["O", 0.1775, 0.3971, 0.5693], ["Al", 0.6757, 0.8196, 0.5904], ["Al", 0.9176, 0.9885, 0.3512], ["O", 0.0306, 0.9783, 0.7937], ["Be", 0.6758, 0.94, 0.3566], ["O", 0.8938, 0.2552, 0.4236], ["O", 0.7597, 0.2597, 0.6612], ["O", 0.7728, 0.4778, 0.7508], ["O", 0.173, 0.8429, 0.3866], ["Be", 0.4691, 0.7747, 0.2839], ["Al", 0.4952, 0.9725, 0.4393], ["O", 0.9207, 0.0092, 0.4308], ["O", 0.9805, 0.1905, 0.5131], ["Al", 0.9044, 0.4224, 0.4154], ["Al", 0.9401, 0.5411, 0.7816], ["Al", 0.8605, 0.4538, 0.553], ["Al", 0.9008, 0.2419, 0.8293], ["Al", 0.716, 0.3043, 0.7261], ["Be", 0.6248, 0.4022, 0.4331], ["O", 0.7939, 0.0116, 0.7313], ["O", 0.9288, 0.1708, 0.6117], ["O", 0.6737, 0.6634, 0.5696], ["O", 0.316, 0.39, 0.8462], ["Al", 0.2225, 0.7119, 0.4008], ["Al", 0.9359, 0.2316, 0.3568], ["Al", 0.2355, 0.8864, 0.6734], ["O", 0.2875, 0.8003, 0.7978], ["O", 0.8989, 0.5862, 0.311], ["O", 0.2891, 0.2197, 0.7463], ["Be", 0.181, 0.0415, 0.5417], ["O", 0.0404, 0.0811, 0.6905], ["O", 0.0225, 0.3156, 0.8898], ["O", 0.8375, 0.9013, 0.6312], ["Be", 0.6031, 0.1953, 0.6474], ["O", 0.2343, 0.6285, 0.3416], ["Al", 0.8929, 0.7982, 0.7996], ["Be", 0.2545, 0.1677, 0.6253], ["O", 0.1106, 0.7251, 0.2614], ["Be", 0.7125, 0.0609, 0.7708], ["O", 0.993, 0.7107, 0.8078], ["O", 0.6888, 0.4237, 0.5714], ["Be", 0.9768, 0.0501, 0.629], ["O", 0.3568, 0.7914, 0.4505], ["O", 0.8284, 0.72, 0.2341], ["O", 0.3176, 0.4038, 0.3309], ["O", 0.0221, 0.3301, 0.6919], ["Be", 0.1501, 0.7968, 0.785], ["Al", 0.2307, 0.3167, 0.7851], ["O", 0.5255, 0.1477, 0.5923], ["O", 0.4026, 0.5908, 0.4972], ["O", 0.2856, 0.1471, 0.3587], ["O", 0.3731, 0.7824, 0.2368], ["O", 0.5308, 0.8984, 0.3233], ["O", 0.4816, 0.7214, 0.8354], ["Be", 0.4122, 0.1659, 0.3936], ["Al", 0.7506, 0.9398, 0.4659], ["O", 0.8331, 0.5944, 0.653], ["Be", 0.9155, 0.3029, 0.6407], ["O", 0.2588, 0.5873, 0.6496], ["O", 0.0885, 0.0061, 0.4909], ["Be", 0.4545, 0.9816, 0.3288], ["O", 0.7673, 0.2022, 0.5378], ["O", 0.4826, 0.7924, 0.5768], ["Be", 0.3825, 0.0411, 0.5446], ["Be", 0.1542, 0.5204, 0.5924], ["O", 0.9104, 0.4218, 0.4897], ["Be", 0.786, 0.6017, 0.71], ["Al", 0.1521, 0.0451, 0.7302], ["O", 0.7351, 0.3959, 0.3922], ["Al", 0.3679, 0.7225, 0.5183], ["Be", 0.0689, 0.1404, 0.4758], ["O", 0.0262, 0.9138, 0.3149], ["H", 0.124, 0.4143, 0.2356], ["H", 0.8175, 0.7935, 0.2181], ["H", 0.5635, 0.3594, 0.2472], ["H", 0.3256, 0.693, 0.2182], ["H", 0.0872, 0.2851, 0.9006], ["H", 0.4502, 0.9727, 0.8994], ["H", 0.0071, 0.0481, 0.8066], ["H", 0.694, 0.7041, 0.8569]]}, "structure_after_r2scan": {"lattice_angstrom": [[11.0, 0.0, 0.0], [-5.5, 9.526, 0.0], [0.0, 0.0, 24.28]], "sites_fractional": [["Mo", 0.086, 0.6651, 0.06], ["S", 0.7527, 0.3305, 0.9965], ["S", 0.7535, 0.3323, 0.1254], ["Mo", 0.2528, 0.9986, 0.0607], ["S", 0.9191, 0.665, 0.9957], ["S", 0.9206, 0.6641, 0.1243], ["Mo", 0.086, 0.1645, 0.0612], ["S", 0.7528, 0.8322, 0.9965], ["S", 0.7526, 0.8303, 0.1252], ["Mo", 0.2527, 0.4979, 0.06], ["S", 0.9177, 0.1624, 0.9975], ["S", 0.9201, 0.1653, 0.1259], ["Mo", 0.4198, 0.8317, 0.0607], ["S", 0.0848, 0.4977, 0.9962], ["S", 0.0864, 0.4989, 0.1244], ["Mo", 0.4198, 0.3319, 0.0606], ["S", 0.0858, 0.9982, 0.9964], ["S", 0.0857, 0.9972, 0.1253], ["Mo", 0.5865, 0.6646, 0.0605], ["S", 0.2524, 0.3304, 0.9963], ["S", 0.2533, 0.3324, 0.125], ["Mo", 0.7528, 0.9976, 0.0619], ["S", 0.4203, 0.6654, 0.996], ["S", 0.4191, 0.6634, 0.1241], ["Mo", 0.5865, 0.165, 0.0614], ["S", 0.2535, 0.8325, 0.9961], ["S", 0.2522, 0.8316, 0.1245], ["Mo", 0.7533, 0.4982, 0.0604], ["S", 0.4203, 0.1649, 0.9966], ["S", 0.4192, 0.1654, 0.1253], ["Mo", 0.9193, 0.8309, 0.0607], ["S", 0.5865, 0.4983, 0.9961], ["S", 0.5868, 0.4982, 0.125], ["Mo", 0.9192, 0.3309, 0.0609], ["S", 0.5882, 0.9994, 0.9976], ["S", 0.5853, 0.9975, 0.1259], ["O", 0.9933, 0.4602, 0.61], ["Be", 0.8544, 0.117, 0.5556], ["O", 0.803, 0.7768, 0.8561], ["O", 0.4677, 0.4134, 0.5285], ["Be", 0.4196, 0.874, 0.7527], ["O", 0.1208, 0.7417, 0.6381], ["O", 0.0535, 0.6058, 0.4141], ["O", 0.0493, 0.2185, 0.7902], ["O", 0.7608, 0.9578, 0.5389], ["Al", 0.2162, 0.9748, 0.3372], ["Al", 0.3623, 0.5563, 0.8317], ["O", 0.5638, 0.9539, 0.7776], ["Be", 0.4132, 0.225, 0.6938], ["O", 0.7581, 0.837, 0.3596], ["Al", 0.7366, 0.4781, 0.3313], ["Al", 0.5054, 0.5095, 0.312], ["Al", 0.9743, 0.7535, 0.2766], ["O", 0.1351, 0.1182, 0.5885], ["Be", 0.994, 0.5955, 0.6586], ["Be", 0.0365, 0.7357, 0.4091], ["O", 0.4892, 0.2779, 0.4376], ["O", 0.3935, 0.8618, 0.6875], ["Be", 0.2787, 0.831, 0.2571], ["Al", 0.7379, 0.6993, 0.4086], ["O", 0.4538, 0.8855, 0.8856], ["O", 0.6536, 0.5712, 0.3537], ["Be", 0.3281, 0.7539, 0.8525], ["O", 0.3644, 0.1653, 0.5339], ["O", 0.238, 0.9218, 0.5569], ["O", 0.2429, 0.2781, 0.4703], ["O", 0.2121, 0.652, 0.5482], ["O", 0.3397, 0.9652, 0.2917], ["O", 0.5843, 0.4026, 0.2835], ["Be", 0.9895, 0.9137, 0.4525], ["Be", 0.6256, 0.129, 0.5447], ["Al", 0.1186, 0.7416, 0.5658], ["Be", 0.0955, 0.4674, 0.871], ["O", 0.2779, 0.0613, 0.6655], ["O", 0.2431, 0.5959, 0.8693], ["Al", 0.3076, 0.4191, 0.5175], ["O", 0.174, 0.8888, 0.736], ["O", 0.8088, 0.7388, 0.7375], ["O", 0.0774, 0.1811, 0.3493], ["O", 0.9259, 0.7716, 0.4222], ["Al", 0.7685, 0.853, 0.6973], ["O", 0.6762, 0.7595, 0.4643], ["O", 0.6773, 0.5443, 0.4563], ["O", 0.1732, 0.4956, 0.2586], ["Al", 0.5995, 0.9024, 0.8427], ["O", 0.6009, 0.7737, 0.6654], ["O", 0.6619, 0.9798, 0.4217], ["O", 0.0562, 0.5715, 0.7224], ["Al", 0.1693, 0.5008, 0.7087], ["O", 0.9693, 0.4315, 0.8328], ["O", 0.7982, 0.2251, 0.7715], ["O", 0.9375, 0.6423, 0.5528], ["Al", 0.434, 0.7473, 0.6466], ["Be", 0.2369, 0.2523, 0.3514], ["Be", 0.3843, 0.269, 0.4836], ["Be", 0.7911, 0.6016, 0.5905], ["Al", 0.5133, 0.3138, 0.5767], ["Al", 0.595, 0.5977, 0.5058], ["O", 0.4643, 0.6308, 0.2848], ["O", 0.4703, 0.0557, 0.3843], ["O", 0.5059, 0.0307, 0.5056], ["Al", 0.9715, 0.1647, 0.7227], ["O", 0.274, 0.4901, 0.7627], ["O", 0.9717, 0.3994, 0.3376], ["Be", 0.2975, 0.532, 0.3067], ["O", 0.4122, 0.3015, 0.6364], ["Be", 0.9073, 0.2706, 0.4885], ["O", 0.7699, 0.0549, 0.8435], ["O", 0.8255, 0.0719, 0.3291], ["O", 0.5527, 0.2207, 0.7033], ["Be", 0.0795, 0.2357, 0.5714], ["Al", 0.0746, 0.5603, 0.3016], ["O", 0.1916, 0.3974, 0.5697], ["Al", 0.6892, 0.8203, 0.5911], ["Al", 0.9296, 0.9912, 0.3517], ["O", 0.0446, 0.9747, 0.7944], ["Be", 0.6873, 0.942, 0.3561], ["O", 0.9082, 0.2581, 0.4233], ["O", 0.7723, 0.2576, 0.6624], ["O", 0.7855, 0.4748, 0.7519], ["O", 0.1866, 0.8457, 0.3868], ["Be", 0.4794, 0.7767, 0.283], ["Al", 0.5074, 0.9738, 0.4393], ["O", 0.9323, 0.0105, 0.4309], ["O", 0.9938, 0.1925, 0.513], ["Al", 0.917, 0.4247, 0.4151], ["Al", 0.9519, 0.5353, 0.7828], ["Al", 0.8729, 0.453, 0.5534], ["Al", 0.9128, 0.2373, 0.8306], ["Al", 0.7276, 0.3011, 0.7273], ["Be", 0.6383, 0.4029, 0.4337], ["O", 0.8059, 0.0102, 0.732], ["O", 0.9421, 0.1708, 0.6121], ["O", 0.6869, 0.6642, 0.5698], ["O", 0.3292, 0.3893, 0.847], ["Al", 0.2354, 0.7137, 0.4001], ["Al", 0.9484, 0.2344, 0.3562], ["Al", 0.2489, 0.8875, 0.6718], ["O", 0.2956, 0.7921, 0.7952], ["O", 0.9064, 0.5856, 0.3083], ["O", 0.3021, 0.219, 0.7469], ["Be", 0.1934, 0.0412, 0.5415], ["O", 0.0535, 0.0812, 0.6911], ["O", 0.0405, 0.3101, 0.8904], ["O", 0.8508, 0.9003, 0.6321], ["Be", 0.6158, 0.1946, 0.648], ["O", 0.2465, 0.6321, 0.3404], ["Al", 0.9077, 0.7934, 0.8012], ["Be", 0.2664, 0.1684, 0.6257], ["O", 0.1211, 0.7287, 0.2612], ["Be", 0.7228, 0.0578, 0.7716], ["O", 0.0083, 0.7065, 0.8075], ["O", 0.7014, 0.4235, 0.5721], ["Be", 0.9893, 0.0494, 0.6296], ["O", 0.3691, 0.7922, 0.4504], ["O", 0.8491, 0.7417, 0.2312], ["O", 0.328, 0.4068, 0.3312], ["O", 0.0359, 0.3297, 0.693], ["Be", 0.1585, 0.788, 0.7807], ["Al", 0.244, 0.3168, 0.7857], ["O", 0.5386, 0.1474, 0.5929], ["O", 0.4164, 0.5926, 0.4971], ["O", 0.2982, 0.1499, 0.359], ["O", 0.3837, 0.7867, 0.2358], ["O", 0.5424, 0.9006, 0.3225], ["O", 0.5134, 0.7188, 0.8369], ["Be", 0.4251, 0.1678, 0.3936], ["Al", 0.7625, 0.9412, 0.4662], ["O", 0.8455, 0.594, 0.6544], ["Be", 0.9287, 0.3033, 0.6415], ["O", 0.272, 0.5867, 0.6502], ["O", 0.1028, 0.0085, 0.4902], ["Be", 0.4661, 0.9839, 0.3284], ["O", 0.7814, 0.2049, 0.5384], ["O", 0.4956, 0.7924, 0.5769], ["Be", 0.3954, 0.0418, 0.5449], ["Be", 0.1668, 0.5201, 0.5929], ["O", 0.9231, 0.4241, 0.4894], ["Be", 0.7983, 0.5998, 0.7117], ["Al", 0.1646, 0.0438, 0.7306], ["O", 0.7472, 0.3975, 0.3917], ["Al", 0.3804, 0.7232, 0.5185], ["Be", 0.0835, 0.1435, 0.476], ["O", 0.038, 0.9159, 0.3158], ["H", 0.1299, 0.4088, 0.2385], ["H", 0.82, 0.8106, 0.2328], ["H", 0.5553, 0.3367, 0.2536], ["H", 0.3368, 0.6973, 0.217], ["H", 0.1115, 0.2841, 0.8958], ["H", 0.4458, 0.9672, 0.8928], ["H", 0.0198, 0.0426, 0.8083], ["H", 0.7028, 0.7162, 0.8537]]}, "definitions": "The barrier for holes is the channel's valence edge less the insulator's, and that for electrons is the insulator's conduction edge less the channel's. By our own rule, the glass's valence edge passes over one filled level for every 20 anions, which in oxides usually puts it 0.2 to 0.7 eV under the highest, and with nitrogen can put it further. Its conduction edge passes over up to as many empty levels that are spread over fewer than ten atoms.", "run_times": ["r²SCAN and HSE06 on the channel in our DFT code, 2 runs (3 to 12 atoms): 8 to 30 s each on 16 vCPUs (AMD EPYC, Intel Xeon).", "melt, quench and vibrations of the glass with PET-MAD, 6 runs (135 atoms): 2,128 to 3,064 s each on 4 vCPUs (AMD EPYC).", "r²SCAN relaxation of the glass in our DFT code, 6 runs (135 atoms): 170 to 282 s each on 16 vCPUs (AMD EPYC, Intel Xeon).", "levels of the glass in our DFT code, once with HSE06 and twice with dielectric-dependent PBE0, 6 runs (135 atoms): 142 to 281 s each on 16 vCPUs (AMD EPYC, Intel Xeon).", "melt and quench of the film with PET-MAD, 16 runs (156 atoms): 2,187 to 2,995 s each on 4 vCPUs (AMD EPYC).", "relaxation of the sheet on the film with PET-MAD and D3, 16 runs (192 atoms): 535 to 878 s each on 4 vCPUs (AMD EPYC).", "r²SCAN+rVV10 relaxation of the stack in our DFT code, 16 runs (192 atoms): 55 to 105 s each on 16 vCPUs (AMD EPYC, Intel Xeon)."]}